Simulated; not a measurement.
{"formula": "Ta2MoIr", "space_group": "Fm-3m", "property": "optical response and colour of a metal", "method": {"name": "r²SCAN", "program": "dft", "known_error": "In our tests on 21 metals, its reflectance near 633 nm missed the measured one by 4 percentage points in the median, but by 19 to 28 in copper, TiN and AuAl₂, and in an earlier test by 38 in VN."}, "notes": ["The spectrum is that of independent particles, without local fields or spin–orbit coupling. The free electrons' damping isn't calculated, but taken as 0.1 eV. The transitions between bands are smeared by 0.1 eV, and their lifetimes, which would smooth peaks and dips, are left out.", "A reflectance is a flat surface's at normal incidence, and the colour is that of its mirror reflection in daylight. They and ε are means over polarisations. The film is free-standing and has that mean ε, and the sunlight is AM1.5G. The sphere is far smaller than the wavelength, and a value for a range is a mean over photon energy.", "The lowest plasmon is taken as the first energy at which ε₁ rises through zero with an ε₂ under 2, or under 5 if that zero is sharp. The strongest peak of energy loss can lie far higher. Over 8 eV ε₁ often grazes zero, so the plasmon can be many eV wide, and another zero could have counted. Its energy hasn't been tested against measurement."], "values": {"unscreened_plasma_energy_of_free_electrons_eV": 4.83, "lowest_plasmon_eV": 16.22, "interband_onset_eV": null, "reflectance_percent": {"450 nm": 60, "550 nm": 62, "633 nm": 56, "650 nm": 56}, "permittivity_at_633_nm": {"ε1": 22, "ε2": 30}, "interband_ε2": {"0.5 eV": 41, "0.75 eV": 24, "1 eV": 16, "1.25 eV": 15, "1.5 eV": 19, "2 eV": 31, "3 eV": 30, "5 eV": 14}, "colour_CIELAB": {"L*": 82, "a*": -4, "b*": 0, "C*": 4}, "sunlight_absorbed_by_an_opaque_piece_percent": 42, "daylight_through_a_10_nm_film_percent": 10, "absorption_of_a_small_sphere_in_water_um2_per_um3": {"400 to 700 nm": 6.7, "700 to 1350 nm": 4.0}, "mean_interband_ε2_from_800_to_2500_nm": 20}, "structure": {"cell": {"a": 6.383}, "sites": [["Ta", "8c", 0.25, 0.25, 0.25], ["Mo", "4a", 0, 0, 0], ["Ir", "4b", 0.5, 0.5, 0.5]], "relaxed_in": "r²SCAN", "starting_structure": "a calculated one from the Materials Project"}, "ground_state": {"method": "r²SCAN", "program": "dft", "energy_above_hull_meV_per_atom": 31, "magnetic_order": "none"}, "notes_on_the_results": {"notes": ["The mean ε₁ first rises through zero at 1.02 eV, but with an ε₂ of 17 that is too damped to count as a plasmon. The lowest zero that is sharp, or has little loss, is the plasmon at 16.22 eV.", "Up to 8 eV, the mean ε₂ of the transitions between bands has a local peak of 46 at 2.3 eV. It is already over 1 at 0.3 eV, the lowest energy that is looked at, so no onset is given. A clear window, in which it stays under 1 just above the plasmon, is looked for only where the plasmon lies under 5 eV.", "Between 0.5 and 5 eV, a small sphere of it in water absorbs with its most prominent peak at 1.04 eV, where its cross-section for each volume is 6.1 μm² per μm³ and ε is 1.1 + 17i. By 5 eV that cross-section has risen further, to 37. The sphere's plasmon needs ε₁ near −3.5 and a small ε₂."]}, "run_times": {"this_property": ["r²SCAN single point with independent-particle optics (4 atoms, 1,024 k-points, 41 empty bands, k·p interpolation between the k-points): 93 s on 4 vCPUs (AMD EPYC)."]}}